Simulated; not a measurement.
{"formula": "IrPd2In4", "space_group": "I4/mmm", "property": "Bader charges", "method": {"name": "r²SCAN, with Bader's analysis of the density", "program": "our DFT code", "known_error": "In our tests on over 100 crystals, our DFT code's and VASP's mean charges of an element differed by 0.01 e in the median, and by about 0.3 e at most, in perchlorates, where our DFT code's match a calculation with all the electrons."}, "notes": ["A Bader charge is not an oxidation state: in a salt it's usually smaller, and in an alloy it also counts how the atoms share the space.", "Our own script averages the atoms' charges, and gives any maximum of the density on a bond between two like atoms of a non-metal or metalloid to those atoms.", "Electrons between the atoms, as in an electride, count as an atom's unless the density has a maximum there.", "The values leave out spin–orbit coupling."], "values": {"mean_charges_e": {"Ir": -1.08, "Pd": -0.67, "In": 0.6}, "mean_basin_volumes_Å3": {"Ir": 22.3, "Pd": 19.4, "In": 18.3}}, "structure": {"cell": {"a": 6.387, "c": 6.58}, "sites": [["Ir", "2a", 0, 0, 0], ["Pd", "4c", 0, 0.5, 0], ["In", "8f", 0.25, 0.25, 0.25]], "relaxed_in": "r²SCAN", "starting_structure": "a calculated one from the Alexandria database"}, "ground_state": {"method": "r²SCAN", "program": "our DFT code", "energy_above_hull_meV_per_atom": 89, "magnetic_order": "none"}, "run_times": {"this_property": ["Our DFT code, r²SCAN single point with Bader charges (7 atoms, 9×9×9 k-mesh): 18 s on 4 vCPUs (AMD EPYC)."]}}